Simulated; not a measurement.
{"formula": "Ba2MnTaO6", "space_group": "Pnma", "property": "band gap and magnetic moments under pressure", "method": {"name": "r²SCAN+U (U = 1.7 eV on Mn), from cells of slightly less and more volume with the shape and atoms relaxed, at 0 K", "program": "dft", "known_error": "In our tests of r²SCAN on nine mostly stiff crystals without moments, the gap's dE/d ln V was on average 1.0 eV from the measured one and its dE/dP 7 meV per GPa, though a soft crystal's error per GPa can be many times that, and those tests say nothing of a magnet's slopes."}, "notes": ["The slopes leave out spin–orbit coupling, which can change them.", "The remaining notes are on the crystal's structure and ground state.", "In our tests on oxides, the gap in r²SCAN with a U missed measured ones by 0.5 eV on average, and was about as often too wide as too narrow.", "r²SCAN+U can choose the wrong magnetic order, or give one to a crystal that really has none."], "caution": "Some of these results are doubtful; see the notes after them.", "structure": {"cell": {"a": 11.618, "b": 7.94, "c": 5.831}, "sites": [["Ba", "8d", 0.1249, 0.0004, 0.2344], ["Mn", "4c", 0.3736, 0.25, 0.2358], ["Ta", "4c", 0.1253, 0.25, 0.7318], ["O", "4c", 0.0017, 0.25, 0.4822], ["O", "4c", 0.008, 0.25, 0.966], ["O", "4c", 0.2467, 0.25, 0.9565], ["O", "4c", 0.2494, 0.25, 0.4718], ["O", "8d", 0.1258, 0.5027, 0.7291]], "relaxed_in": "r²SCAN+U (U = 1.7 eV on Mn)", "starting_structure": "a calculated one from the Alexandria database"}, "values": {"gap_slope_with_pressure_meV_per_GPa": -24.1, "gap_slope_with_log_volume_eV": 3.38, "least_direct_gap_slope_with_log_volume_eV": null, "log_moment_slope_with_log_volume": 0.25, "hydrostatic_bulk_modulus_GPa": 141}, "ground_state": {"method": "r²SCAN+U", "program": "dft", "energy_above_hull_meV_per_atom": 3, "band_gap_eV": 1.26, "band_gap_with_spin_orbit_eV": 1.26, "magnetic_order": "antiferromagnetic"}, "notes_on_the_results": {"notes": ["With 2% less and more volume (steps of 0.02 in ln V), and the shape and atoms relaxed, in the same magnetic order, the pressure changes by +3.01 and −2.61 GPa, which is a bulk modulus of 141 GPa. Each 1% of volume changes a by 0.38%, b by 0.21% and c by 0.42%.", "The r²SCAN+U gap changes by −64 meV when squeezed and by +72 meV when stretched, so dE/d ln V is 3.38 eV and dE/dP is −24.1 meV per GPa.", "The least direct gap changes by −54 meV when squeezed and by +62 meV when stretched. Those make no single slope. The squeezed side alone gives a dE/d ln V of 2.71 eV and the stretched side 3.12, and neither counts as a result.", "The integral of the spin density's size, which is 0.43 μB per atom, changes by −0.51% when squeezed and by +0.50% when stretched, so d ln m/d ln V is 0.25.", "The remaining notes are on the crystal's structure and ground state.", "In rougher runs, whose k-points may differ, another magnetic order lies only 3.0 meV per Mn above the one that is given, and has a gap in r²SCAN+U that is about 0.5 eV wider."]}, "run_times": {"this_property": ["r²SCAN+U relaxation in a fixed cell, 8 runs (40 atoms, 80 k-points, spin-polarised): from 79 s (4 steps) to 4.6 min (6 steps) on 16 vCPUs, summing to 23 min.", "r²SCAN+U single point with band energies, 3 runs (40 atoms, 80 k-points, bands at 34 k-points, spin-polarised): 51 to 98 s each on 16 vCPUs, summing to 3.8 min.", "Together these used 7.1 vCPU-hours."]}}